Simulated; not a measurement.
{"formula": "Ca4Cr7Al51", "space_group": "P-3m1", "property": "orbital make-up of the electronic states", "method": {"name": "r²SCAN, with Löwdin's projections of the states", "program": "our DFT code", "known_error": "In our tests on 61 crystals, our DFT code and VASP agreed within 0.05 eV on a centre and 1 point on a share nine times in ten, but another choice of orbitals often changes a share by 10 to 60% of itself, and typically moves a centre by 0.1 eV, or by 0.3 for an early metal's d and 0.7 for a metal's p."}, "notes": ["Our DFT code projects the states on free atoms' orbitals, made orthogonal by Löwdin's method, and our own script averages over energy, so counts and shares are approximate.", "A shell's centre is the mean energy of the middle 80% of its filled states, over all its element's atoms, and its marks are the means around their 10% and 90% points. Its count includes its share of the bonds, so a formally empty shell has one too.", "Energies are from the Fermi level, and states are counted down to −17 eV. A shell may have gaps between its marks, so its centre is a mean and needn't be a level. Weight in a distant band can pull a mark far out, and the centre too.", "Densities of states are of both spins, and are converged to about 5%, except beside narrow peaks and in dips. Those at the Fermi level are averaged over about 0.1 eV, so beside a steep edge they take in its tail.", "The rest of the states lies in shells that aren't named, such as most elements' outer s, or in no orbital, as between the atoms. Most metals' empty p shells aren't projected on, so their neighbours' counts and shares take in part of that weight.", "The empty d shell of Ca is projected on for the shares, and not for the counts.", "The d shell of Ca is wide enough to take in part of the neighbours' states, so its weight at the Fermi level can be too high.", "The remaining notes are on the crystal's structure and ground state.", "r²SCAN puts the magnetic metals Cr, Fe and Co too low in energy beside many of their compounds, so one that has been made can seem unstable, most of all where that element is among its competing phases.", "r²SCAN can give a metal moments that are too large, or that the real one lacks, and can choose the wrong order."], "values": {"filled_shells": {"Cr 3d": {"electrons_per_atom": 5.6, "centre_eV": -1.88, "lower_mark_eV": -4.2, "upper_mark_eV": -0.5}, "Al 3p": {"electrons_per_atom": 2.2, "centre_eV": -4.01, "lower_mark_eV": -8.3, "upper_mark_eV": -1.0}}, "states_at_the_fermi_level_per_eV_per_atom": 0.34, "mean_states_per_eV_per_atom_in_ranges_from_the_fermi_level": {"−1.5 to 0 eV": 0.42, "−0.3 to 0 eV": 0.35, "0 to 0.3 eV": 0.32, "0 to 1.5 eV": 0.43}, "shares_at_the_fermi_level_percent": {"Al 3p": 46, "Cr 3d": 28, "Ca 3d": 6, "the rest": 19}, "states_at_the_fermi_level_per_eV_per_atom_of_its_element": {"Ca 3d": 0.32, "Cr 3d": 0.84, "Al 3p": 0.19}}, "structure": {"cell": {"a": 10.208, "c": 11.403}, "sites": [["Ca", "2d", "1/3", "2/3", 0.0976], ["Ca", "2d", "1/3", "2/3", 0.4151], ["Cr", "1a", 0, 0, 0], ["Cr", "6i", 0.1691, 0.8309, 0.654], ["Al", "3e", 0.5, 0, 0], ["Al", "6h", 0.3613, 0, 0.5], ["Al", "6i", 0.0906, 0.9094, 0.8273], ["Al", "6i", 0.0917, 0.9083, 0.3971], ["Al", "6i", 0.1539, 0.8461, 0.044], ["Al", "6i", 0.2424, 0.7576, 0.8557], ["Al", "6i", 0.4215, 0.5785, 0.6526], ["Al", "12j", 0.0657, 0.3963, 0.2443]], "relaxed_in": "r²SCAN", "starting_structure": "a calculated one from the Materials Project"}, "ground_state": {"method": "r²SCAN", "program": "our DFT code", "energy_above_hull_meV_per_atom": 16, "magnetic_order": "antiferromagnetic"}, "notes_on_the_results": {"notes": ["Within 1.5 eV of the Fermi level the density of states, per eV and atom and averaged over about 0.1 eV, is highest (0.53) at the upper end of that range. Within 1.5 eV of the Fermi level it is lowest (0.31) at +0.25 eV."]}, "run_times": {"this_property": ["Our DFT code, r²SCAN single point with density of states, 2 runs (124 atoms, 48 k-points, 192-point k-mesh for the density of states, spin-polarised): 15 to 29 min each on 16 vCPUs (Intel Xeon).", "Of these, the runs added for the analysis of the shells (methods run: r²SCAN) used 7.8 vCPU-hours.", "Of these, the runs added for the analysis of the Fermi level (methods run: r²SCAN) used 4.1 vCPU-hours.", "A calculation may also rest on runs that weren't added for it."]}}